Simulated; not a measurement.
{"formula": "BaAgP", "space_group": "Cmcm", "property": "orbital make-up of the electronic states", "method": {"name": "r²SCAN+rVV10, with Löwdin's projections of the states", "program": "our DFT code", "known_error": "In our tests on 61 crystals, our DFT code and VASP agreed within 0.05 eV on a centre and 1 point on a share nine times in ten, but another choice of orbitals often changes a share by 10 to 60% of itself, and typically moves a centre by 0.1 eV, or by 0.3 for an early metal's d and 0.7 for a metal's p."}, "notes": ["Our DFT code projects the states on free atoms' orbitals, made orthogonal by Löwdin's method, and our own script averages over energy, so counts and shares are approximate.", "A shell's centre is the mean energy of the middle 80% of its filled states, over all its element's atoms, and its marks are the means around their 10% and 90% points. Its count includes its share of the bonds, so a formally empty shell has one too.", "Energies are from the valence-band top, and states are counted down to −12 eV, or −17 for Ba 5p and P 3p. A shell may have gaps between its marks, so its centre is a mean and needn't be a level. Weight in a distant band can pull a mark far out, and the centre too.", "The shares of the highest filled and the lowest empty state are means over any states that are degenerate with them. Those within 0.3 eV can differ, since a flatter band nearby can outweigh that state.", "The rest of the states lies in shells that aren't named, such as most elements' outer s, or in no orbital, as between the atoms. Most metals' empty p shells aren't projected on, so their neighbours' counts and shares take in part of that weight.", "The empty d shell of Ba is projected on for the shares, and not for the counts.", "The d shell of Ba is wide enough to take in part of the neighbours' states, so its weight in the filled states can be too high.", "These states are calculated without spin–orbit coupling, which would split Ba 5p."], "caution": "The crystal's structure or ground state is in some doubt; see the notes after the results.", "structure": {"cell": {"a": 6.38, "b": 8.108, "c": 6.297}, "sites": [["Ba", "4c", 0, 0.3605, 0.25], ["Ag", "4a", 0, 0, 0], ["P", "4c", 0, 0.7697, 0.25]], "relaxed_in": "r²SCAN+rVV10", "starting_structure": "a calculated one from the Alexandria database"}, "values": {"filled_shells": {"Ba 5p": {"electrons_per_atom": 6.0, "centre_eV": -13.64, "lower_mark_eV": -14.0, "upper_mark_eV": -13.0}, "Ag 4d": {"electrons_per_atom": 9.8, "centre_eV": -5.0, "lower_mark_eV": -5.6, "upper_mark_eV": -4.2}, "P 3p": {"electrons_per_atom": 4.6, "centre_eV": -2.07, "lower_mark_eV": -4.9, "upper_mark_eV": -0.9}}, "shares_within_0.3_eV_of_the_valence_band_top_percent": {"P 3p": 78, "Ba 5d": 11, "Ag 4d": 6, "the rest": 5}, "shares_within_0.3_eV_of_the_conduction_band_bottom_percent": {"Ba 5d": 78, "P 3p": 8, "Ag 4d": 1, "the rest": 14}, "shares_of_the_highest_filled_state_percent": {"P 3p": 89, "Ag 4d": 6, "Ba 5d": 1, "the rest": 4}, "shares_of_the_lowest_empty_state_percent": {"Ba 5d": 95, "the rest": 5}}, "ground_state": {"method": "r²SCAN+rVV10", "program": "our DFT code", "energy_above_hull_meV_per_atom": 94, "magnetic_order": "none"}, "notes_on_the_results": {"notes": ["The highest energy at which Ba 5p holds most of the states is −13.36 eV, and the next band begins 2.60 eV above that.", "The remaining notes are on the crystal's structure and ground state.", "The crystal lies 94 meV per atom above another structure of this formula, a measured one (COD 7209317) in space group P6_3/mmc.", "In r²SCAN+rVV10, a gap as narrow as this crystal's is often half the real one, or less."]}, "run_times": {"this_property": ["Our DFT code, r²SCAN+rVV10 single point with density of states, 2 runs (6 atoms, 180 k-points, 1,089-point k-mesh for the density of states): 9 to 14 s each on 16 vCPUs.", "Of these, the runs added for the analysis of the shells (methods run: r²SCAN+rVV10) used 3.7 vCPU-minutes.", "Of these, the runs added for the analysis of the band edges (methods run: r²SCAN+rVV10) used 2.4 vCPU-minutes.", "A calculation may also rest on runs that weren't added for it."]}}